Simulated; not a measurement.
{"material": "amorphous Hf₅₆Al₄₄ oxide", "family": "amorphous high-κ oxides", "design": {"base": "Al", "second": "Hf", "second_percent": 56, "third": null, "third_percent": 0, "fourth": null, "fourth_percent": 0, "nitrogen": 0}, "nominal_atomic_percent": {"Al": 15.83, "Hf": 20.14, "O": 64.03}, "method": "One cell of this glass, which learned potentials quenched from the melt and DFT then relaxed. One cell's values scatter about the glass's. Springs kept the hot anions from pairing. So fast a quench leaves more disorder than a real glass has, and the composition may really crystallise or unmix. VASP then calculated the cells in r²SCAN+rVV10 at one k-point, without spin. A cell counts as relaxed if no force is over 0.15 eV/Å. A learned potential proposes how the ions follow a strain or a field, and directions in which it slides are pinned. That can leave one cell's modulus a fifth too high. The moduli are Voigt's averages, an upper bound. Neighbours are counted within 1.32 times the cation's usual distance to its three nearest anions, and their means are over the cations. The mean bond length averages each kind of bond's median. The formation energy is from the elements' crystals and molecules, whose runs had their own cutoff and k-meshes, with no correction. The electrons' responses are plain r²SCAN's. The spectrum is of independent electrons on a finer mesh, with the empty bands raised by HSE06's shift. Tauc's line is fitted where α is 30,000 to 200,000 per cm, and no gap is given where it ends well below the cells' lowest transitions. The index is at 633 nm, from ε∞ in a finite field, with that spectrum's dispersion.", "check_against_measurements": {"summary": "Against measurements on dense films and bulk glasses of oxides and oxynitrides, this method's mean error, and its root-mean-square error in a change, were: density 1% low and 5% (45 cases); Young's modulus 18% low and 21% (29 cases); index 1% high and 3% (34 cases); dielectric constant κ 3% low and 37% (76 cases); Tauc gap 13% low and 23% (31 cases, and 1 with no value). Over amorphous materials of all sorts, they were 1% high and 2% for 50 bond lengths, and 1% high and 13% for 53 coordination numbers. No formation energy or thermal conductivity was compared.", "properties": {"density": {"bar": "met", "least_change_taken_as_resolved": "12%"}, "Young's modulus": {"bar": "missed, with an error in a change of 21% (23% among films), against a bar of 11% and 64% for predicting no change", "least_change_taken_as_resolved": "26%"}, "refractive index": {"bar": "missed, with an error in a change of 4.1% among films, against a bar of 3.5% and 19% for predicting no change", "least_change_taken_as_resolved": "7%"}, "dielectric constant κ": {"bar": "missed, with an error in a change of 37% (45% among films), against a bar of 15% and 90% for predicting no change", "least_change_taken_as_resolved": "57%"}, "Tauc gap": {"bar": "missed, with an error in a change of 23%, against a bar of 9% and 39% for predicting no change", "least_change_taken_as_resolved": "26%"}, "mean bond length": {"bar": "missed, with an error in a change of 2.7% among films, against a bar of 2% and 22% for predicting no change", "least_change_taken_as_resolved": "4%"}, "mean coordination number": {"bar": "missed, with an error in a change of 13% (15% among films), against a bar of 10% and 69% for predicting no change", "least_change_taken_as_resolved": "17%"}}}, "atoms_in_the_cell": {"Al": 16, "Hf": 20, "O": 64}, "density_g_per_cm3": 7.331, "youngs_modulus_gpa": 151.741, "mean_coordination": 5.583, "mean_bond_length_angstrom": 1.999, "formation_energy_ev_per_atom": -3.528, "static_dielectric_constant": 15.758, "refractive_index": 1.958, "tauc_gap_ev": 5.808, "bulk_modulus_gpa": 160.406, "shear_modulus_gpa": 56.521, "electronic_dielectric_constant": 3.742, "hse06_gap_between_levels_at_gamma_ev": 5.696, "failures": [], "structure_from_the_learned_potential": {"cubic_cell_side_angstrom": 10.453, "positions_angstrom": {"Al": [[5.423, 5.943, 7.554], [8.825, 5.858, 7.01], [7.483, 2.91, 7.046], [6.168, 1.794, 9.828], [1.808, 9.381, 0.691], [5.457, 0.955, 3.534], [3.508, 1.367, 1.224], [10.093, 6.467, 9.852], [7.092, 7.484, 5.17], [4.143, 8.552, 2.275], [2.618, 8.754, 8.483], [1.456, 5.857, 6.941], [0.161, 3.304, 6.653], [10.284, 7.884, 5.593], [6.763, 4.496, 4.472], [7.105, 9.5, 3.297]], "Hf": [[7.137, 4.592, 9.817], [0.128, 1.231, 9.119], [5.144, 0.327, 7.017], [4.202, 3.216, 5.569], [1.158, 2.461, 3.421], [3.13, 5.611, 3.476], [5.658, 8.81, 9.629], [9.652, 4.995, 3.99], [1.662, 0.184, 6.247], [5.19, 3.823, 1.601], [3.512, 7.766, 5.702], [7.653, 6.941, 1.548], [3.435, 3.084, 8.593], [0.575, 7.086, 2.105], [1.133, 3.702, 0.334], [10.385, 9.859, 3.607], [8.819, 9.726, 0.192], [8.225, 9.876, 6.847], [3.521, 6.279, 0.04], [8.472, 2.222, 2.107]], "O": [[1.163, 9.045, 2.294], [5.141, 4.723, 10.024], [2.611, 4.655, 9.603], [9.965, 9.819, 5.673], [1.55, 4.142, 7.265], [8.591, 7.691, 6.466], [6.43, 9.325, 7.709], [7.35, 1.183, 6.685], [2.797, 3.505, 4.169], [0.11, 3.398, 4.879], [4.368, 4.474, 7.247], [4.796, 6.996, 8.868], [5.147, 1.84, 8.26], [4.968, 7.789, 0.883], [6.566, 5.339, 1.485], [7.851, 5.777, 5.069], [4.095, 9.748, 8.684], [2.725, 5.905, 5.463], [8.595, 9.424, 2.263], [4.445, 2.314, 0.058], [10.272, 3.508, 2.127], [8.959, 3.956, 6.889], [3.448, 4.773, 1.59], [6.874, 2.879, 0.783], [2.717, 7.106, 1.879], [5.307, 9.734, 3.011], [5.524, 7.007, 6.083], [6.947, 7.624, 3.316], [1.584, 0.654, 4.232], [6.33, 3.581, 5.876], [9.994, 7.841, 3.865], [10.181, 3.175, 9.586], [9.096, 10.176, 8.638], [6.521, 0.126, 10.264], [1.532, 8.552, 5.463], [1.122, 5.535, 3.315], [2.486, 7.263, 7.519], [7.148, 5.582, 7.947], [0.505, 10.333, 0.117], [3.094, 1.93, 6.754], [9.22, 6.06, 2.35], [5.027, 1.378, 5.161], [3.607, 9.748, 6.16], [2.021, 2.238, 1.592], [2.34, 8.066, 10.066], [7.162, 9.325, 5.083], [8.577, 5.761, 10.321], [9.849, 1.25, 3.197], [3.34, 10.062, 1.284], [5.134, 4.554, 3.748], [0.837, 5.743, 0.488], [4.009, 7.533, 3.797], [0.266, 1.603, 7.064], [7.163, 0.977, 3.147], [10.287, 6.272, 8.146], [9.983, 7.925, 0.427], [7.99, 3.753, 3.479], [1.415, 9.954, 8.087], [10.42, 6.044, 5.78], [8.97, 1.274, 0.425], [4.576, 2.017, 2.508], [1.986, 2.037, 9.489], [7.306, 2.867, 8.806], [7.458, 8.173, 10.369]]}}, "structure_relaxed_by_dft": {"cubic_cell_side_angstrom": 10.441, "positions_angstrom": {"Al": [[5.419, 5.93, 7.551], [8.809, 5.843, 7.0], [7.471, 2.9, 7.032], [6.158, 1.798, 9.809], [1.8, 9.37, 0.691], [5.456, 0.95, 3.527], [3.507, 1.36, 1.216], [10.086, 6.461, 9.838], [7.074, 7.474, 5.178], [4.139, 8.529, 2.272], [2.626, 8.746, 8.471], [1.461, 5.845, 6.934], [0.159, 3.297, 6.639], [10.272, 7.875, 5.595], [6.749, 4.494, 4.467], [7.096, 9.476, 3.302]], "Hf": [[7.139, 4.579, 9.816], [0.117, 1.244, 9.119], [5.165, 0.319, 7.01], [4.194, 3.213, 5.554], [1.154, 2.456, 3.412], [3.118, 5.602, 3.466], [5.66, 8.802, 9.622], [9.64, 4.995, 3.982], [1.682, 0.206, 6.257], [5.172, 3.813, 1.588], [3.497, 7.758, 5.694], [7.623, 6.944, 1.538], [3.429, 3.099, 8.578], [0.56, 7.085, 2.102], [1.143, 3.707, 0.341], [10.386, 9.852, 3.622], [8.822, 9.719, 0.196], [8.23, 9.856, 6.853], [3.515, 6.279, 0.028], [8.465, 2.228, 2.104]], "O": [[1.159, 9.041, 2.295], [5.133, 4.694, 9.984], [2.601, 4.667, 9.584], [9.954, 9.807, 5.677], [1.554, 4.128, 7.251], [8.582, 7.679, 6.465], [6.439, 9.297, 7.712], [7.339, 1.171, 6.678], [2.788, 3.502, 4.149], [0.106, 3.391, 4.87], [4.358, 4.477, 7.231], [4.792, 6.987, 8.86], [5.138, 1.844, 8.24], [4.991, 7.767, 0.895], [6.541, 5.331, 1.46], [7.841, 5.767, 5.077], [4.099, 9.742, 8.679], [2.718, 5.893, 5.456], [8.574, 9.387, 2.257], [4.439, 2.315, 0.054], [10.258, 3.514, 2.134], [8.946, 3.948, 6.874], [3.433, 4.771, 1.575], [6.867, 2.874, 0.776], [2.72, 7.112, 1.875], [5.3, 9.715, 3.005], [5.515, 6.996, 6.088], [6.93, 7.601, 3.332], [1.58, 0.659, 4.247], [6.318, 3.572, 5.869], [9.981, 7.831, 3.866], [10.164, 3.2, 9.586], [9.095, 10.164, 8.634], [6.506, 0.131, 10.251], [1.531, 8.547, 5.454], [1.114, 5.535, 3.31], [2.483, 7.25, 7.517], [7.144, 5.57, 7.939], [0.503, 10.335, 0.128], [3.076, 1.929, 6.738], [9.19, 6.066, 2.351], [5.017, 1.372, 5.151], [3.616, 9.733, 6.164], [2.03, 2.239, 1.591], [2.348, 8.063, 10.055], [7.14, 9.315, 5.091], [8.567, 5.774, 10.321], [9.847, 1.241, 3.169], [3.337, 10.043, 1.282], [5.121, 4.541, 3.746], [0.832, 5.738, 0.492], [4.009, 7.518, 3.797], [0.254, 1.603, 7.064], [7.164, 0.967, 3.135], [10.271, 6.254, 8.134], [10.002, 7.927, 0.412], [7.969, 3.755, 3.465], [1.417, 9.942, 8.084], [10.412, 6.036, 5.769], [8.964, 1.285, 0.414], [4.578, 2.01, 2.499], [1.978, 2.053, 9.483], [7.3, 2.856, 8.79], [7.469, 8.168, 10.336]]}}, "run_times": ["melt and quench on the learned potential PET-MAD-S 1.6, 6 runs (100 to 103 atoms): 4,019 to 4,903 s each on 4 vCPUs (Intel Xeon).", "r²SCAN+rVV10 relaxation in VASP, 6 runs (100 to 103 atoms): 232 to 485 s each on 16 vCPUs (AMD EPYC, Intel Xeon).", "r²SCAN response to a field in VASP, 4 runs (100 to 103 atoms): 766 to 1,653 s each on 16 vCPUs (AMD EPYC, Intel Xeon).", "r²SCAN+rVV10 force constants in VASP, 4 runs (100 to 103 atoms): 515 to 827 s each on 16 vCPUs (AMD EPYC, Intel Xeon).", "r²SCAN+rVV10 elastic constants in VASP, 6 runs (100 to 103 atoms): 650 to 1,843 s each on 16 vCPUs (AMD EPYC, Intel Xeon).", "HSE06 levels in VASP, 4 runs (100 to 103 atoms): 132 to 432 s each on 16 vCPUs (AMD EPYC, Intel Xeon).", "r²SCAN optical spectrum in VASP, 4 runs (100 to 103 atoms): 606 to 809 s each on 16 vCPUs (AMD EPYC)."]}